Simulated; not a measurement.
{"formula": "Ta3W", "space_group": "R-3m", "property": "plasma frequency and Fermi velocity", "method": {"name": "r²SCAN", "program": "The DFT code and BoltzTraP2 26.3.1", "known_error": "In our tests on 28 metals, its plasma frequencies missed the measured ones by 13% in the median and were mostly too high, most of all in the magnets Fe and FeSn, at 1.7 and 2.6 times the measured."}, "notes": ["BoltzTraP2 interpolated the bands from 340 irreducible k-points. The sums over the Fermi surface are at 300 K, without spin–orbit coupling. The plasma frequency is Drude's, unscreened. All electrons are taken to have one mean free path λ, which isn't calculated. Correlations that make electrons heavier are left out."], "caution": "The crystal's structure or ground state is in some doubt; see the notes after the results.", "values": {"plasma_frequency_eV": 7.97, "rms_fermi_velocity_1e5_m_per_s": 6.63, "resistivity_times_mean_free_path_1e-16_ohm_m2": 5.49, "lowest_plasma_frequency_eV": 7.61, "highest_plasma_frequency_eV": 8.14, "resistivity_times_mean_free_path_along_best_axis_1e-16_ohm_m2": 5.32, "resistivity_times_mean_free_path_along_worst_axis_1e-16_ohm_m2": 5.85}, "structure": {"cell": {"a": 9.216, "c": 2.836}, "sites": [["Ta", "9d", 0.5, 0, 0.5], ["W", "3b", 0, 0, 0.5]], "relaxed_in": "r²SCAN", "starting_structure": "a calculated one from the Alexandria database"}, "ground_state": {"method": "r²SCAN", "program": "dft", "energy_above_hull_meV_per_atom": 36, "magnetic_order": "none"}, "notes_on_the_results": {"notes": ["The plasma frequency is 8.14 eV in the ab plane and 7.61 along c, with a root mean square of 7.97. On their own k-mesh, these sums have 0.96 states per eV and atom at the Fermi level.", "The resistivity times λ is 5.32 × 10⁻¹⁶ Ω m² in the ab plane and 5.85 along c, with a harmonic mean of 5.49.", "The remaining notes are on the crystal's structure and ground state.", "The crystal lies 36 meV per atom above another structure of this formula, one from Alexandria in space group Immm."]}, "run_times": {"this_property": ["r²SCAN single point with band energies, 3 runs (4 atoms, 686 k-points): from 8 s (bands at 125 k-points) to 12 s (bands at 320 k-points) on 4 vCPUs (AMD EPYC), summing to 32 s.", "BoltzTraP2, band interpolation and Boltzmann transport, 2 runs (4 atoms, 5 bands): 14 s (125 irreducible k-points) and 16 s (340 irreducible k-points) on 4 vCPUs (Intel Xeon).", "Together these used 4.1 vCPU-minutes."]}}